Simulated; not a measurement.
{"formula": "CsTiBr4", "space_group": "C2/c", "property": "effective masses", "method": {"name": "r²SCAN+U+rVV10 without spin–orbit coupling or phonons, as the bare bands' conductivity masses, averaged over each edge's carriers at 300 K", "program": "The DFT code and BoltzTraP2 26.3.1"}, "notes": ["A carrier's mass is the harmonic mean over directions.", "The distance to the next band is the least at one k-point, among the states within 0.1 eV of the edge.", "A density-of-states mass is that of one band with both spins which would hold as many carriers.", "The moments are held in their order, which a real crystal may have lost at 300 K. Another order, even of nearly the same energy, can halve or double a heavy mass.", "Values are capped at 50 mₑ. A heavier mass is only rough, and the interpolation's noise can make it far too light.", "These masses can depend strongly on the U, and with the same U two codes differed by a quarter in one of our tests. Real carriers in such a crystal may hop as small polarons, which are left out.", "Coordinates of k are in the reciprocal axes of the conventional cell.", "The remaining notes are on the crystal's structure and ground state.", "In our tests on five chlorides and bromides, the gap in r²SCAN with a U was up to 1.5 eV too narrow.", "r²SCAN+U+rVV10 can choose the wrong magnetic order, or give one to a crystal that really has none.", "A U can give moments to a compound with one d electron that really has none, as it does the metal SrVO₃, and VO₂, whose ions really pair."], "caution": "Some of these results are doubtful; see the notes after them.", "structure": {"cell": {"a": 8.478, "b": 13.867, "c": 7.964, "beta": 106.66}, "sites": [["Cs", "4e", 0, 0.167, 0.25], ["Ti", "4e", 0, 0.4897, 0.25], ["Br", "8f", 0.0055, 0.3717, 0.5287], ["Br", "8f", 0.1977, 0.0405, 0.6619]], "relaxed_in": "r²SCAN+U+rVV10 (U = 1.4 eV on Ti)", "starting_structure": "a calculated one from the Alexandria database"}, "values": {"electron_mass_mₑ": 20, "electron_masses_by_direction_mₑ": {"at 12° from a": 9.5, "at 12° from the normal to the ab plane": 25, "along b": "over 50"}, "electron_density_of_states_mass_mₑ": 11, "effective_density_of_conduction_states_at_300_K_per_cm3": 9.4e+20, "conduction_bottom_at": "near k = (0.02, 1, 0.45)", "distance_to_the_next_conduction_band_of_its_spin_eV": 0.0, "distance_to_the_conduction_bottom_of_the_other_spin_eV": 0.66, "hole_mass_mₑ": 5.6, "hole_masses_by_direction_mₑ": {"along c": 2.0, "normal to the bc plane": "over 50", "along b": "over 50"}, "hole_density_of_states_mass_mₑ": 7.6, "effective_density_of_valence_states_at_300_K_per_cm3": 5.3e+20, "valence_top_at": "near k = (0.02, 1, 0.45)", "distance_to_the_next_valence_band_of_its_spin_eV": 0.0, "distance_to_the_valence_top_of_the_other_spin_eV": 0.62}, "ground_state": {"method": "r²SCAN+U+rVV10", "program": "dft", "energy_above_hull_meV_per_atom": 82, "magnetic_order": "ferromagnetic", "kind_of_order_is_decided_in_this_method": false}, "notes_on_the_results": {"notes": ["Electrons, whose edge lies at a point near k = (0.02, 1, 0.45): 9.49 mₑ at 12° from a, 25.0 at 12° from the normal to the ab plane and 130 along b, with a harmonic mean of 19.6. Their density-of-states mass, that of one band with both spins which would hold as many carriers as all their valleys do, is 11.2 mₑ. At the edge's own wavevector, the next band of its spin lies 0.01 eV higher. Among the states within 0.1 eV of the edge, that vertical distance falls to zero. The other spin's edge lies about 0.66 eV higher.", "Holes, whose edge lies at a point near k = (0.02, 1, 0.45): 1.99 mₑ along c, 55 normal to the bc plane and 68 along b, with a harmonic mean of 5.61. Their density-of-states mass, that of one band with both spins which would hold as many carriers as all their valleys do, is 7.63 mₑ. At the edge's own wavevector, the next band of its spin lies 0.01 eV lower. Among the states within 0.1 eV of the edge, that vertical distance falls to zero. The other spin's edge lies about 0.62 eV lower.", "The remaining notes are on the crystal's structure and ground state.", "The crystal's relaxation moved far from the starting structure.", "The magnetic order is undecided, since the lowest states are too close to rank with confidence."], "on_the_method": {"known_error": "We have no test on magnets or on bands as narrow as its electrons' and holes', whose masses depend strongly on the functional and the U, and whose real carriers often hop as small polarons."}}, "run_times": {"this_property": ["r²SCAN+U+rVV10 single point with band energies, 6 runs (12 atoms, 96 k-points, spin-polarised): from 7 s (bands at 2 k-points) to 56 s (bands at 320 k-points) on 16 vCPUs, summing to 2.6 min.", "BoltzTraP2, band interpolation and Boltzmann transport (12 atoms, 6 bands, 557 irreducible k-points): 7 s on 4 vCPUs (AMD EPYC).", "Together these used 42 vCPU-minutes."]}}